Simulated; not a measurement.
{"material": "amorphous SiO₂/largely crystalline HfO₂ with an oxide layer of 50% Al and 50% Eu", "family": "dipole layers between amorphous silica and largely crystalline hafnia", "design": {"dopant": "Eu", "codopant": "Al", "share": 50}, "added_cations_1e14_per_cm2": {"Al": 3.63, "Eu": 3.63}, "method": "Learned potentials made this structure. NEP89 quenched the two films, and PET-MAD relaxed them, and then, with every mass set to 25 u, melted the middle of the stack at 5000 K, held it at 3200 K for 4.5 ps, cooled it to 1400 K in 9 ps and then to 100 K, and relaxed it. r²SCAN in VASP at 420 eV (PAW, Γ point, dipole correction) then relaxed it for up to 12 steps, towards 0.12 eV/Å. Atoms tagged 0 stayed where the potentials put them, and those tagged 2 moved as one body. A threshold shift is the vacuum step of a blank, which is the same stack with a layer of HfO₂, less this stack's. The learned potential is poor for open 4f shells, so it melted Y in place of Eu, and only the DFT relaxation tells the two apart. There Eu is trivalent, with its 4f electrons held in the core, so their levels are left out of the gap. Our DFT code has no PAW file of Eu, Gd or Yb with 4f in the core, so VASP calculated these cells. The undoped ones are our DFT code's.", "check_against_measurements": "This method missed its check: for six elements, differences between mean shifts were 0.32 V off, where 0.25 was allowed and predicting no change gives 0.44. That supports a large change's direction, and not its size. The other quantities are unchecked. Measured with Al alone, in other stacks: +40 mV for each 10¹⁴/cm² (Suarez-Segovia et al., IEEE Electron Device Letters), and +0.12 V for 0.56 nm of its oxide (Zheng et al., IEEE Transactions on Electron Devices, 2022). No measured shift was compared for Eu.", "limits": "There is no silicon channel, gate metal or fixed charge, and the layer was put at the interface by hand. The potentials have no explicit long-range electrostatics. PET-MAD's energies favour large dipoles more than r²SCAN's do, so it probably exaggerates differences between layers. The slab's free faces can set its gap. The melt's height is fixed by an assumed volume for each oxide, which the added thickness mostly repeats.", "note": "This is one small glass. Its step scatters from glass to glass by 0.6 to 1.2 V, depending on the layer, so only the mean of many is a prediction. A state's shares are of its weight inside VASP's PAW spheres, and another division would give other shares.", "zero_of_the_shifts": "The blank only adds HfO₂ to HfO₂, which should shift nothing, yet its vacuum step lies 0.26 ± 0.05 V from that of the stack with no layer, for an unknown cause. So the zero of these shifts is unsure by about that much, and those from the blank were mostly more negative than the measured ones. This layer's mean shift is negative from the blank and positive from the stack with no layer, so the calculation doesn't show which way it moves a threshold.", "threshold_shift_of_all_cells_V": {"mean": -0.202, "standard_error": 0.072, "cells": 128, "mean_from_the_stack_with_no_layer": 0.062}, "r2SCAN": {"vacuum_step_hafnia_less_silica_eV": -1.73, "slab_gap_eV": 4.073, "highest_filled_state_shares": {"O": 0.91, "Si": 0.0, "Hf": 0.01, "Al": 0.0, "Eu": 0.08}, "lowest_empty_state_shares": {"O": 0.15, "Si": 0.0, "Hf": 0.85, "Al": 0.0, "Eu": 0.0}, "threshold_shift_V": 0.205, "largest_force_left_eV_per_angstrom": 0.131, "dopants": {"Al": {"effective_coordination_number": 4.11, "oxygen_bond_angstrom": 1.798, "share_of_its_oxygens_on_Si": 0.21, "share_of_its_oxygens_on_Hf": 0.64}, "Eu": {"effective_coordination_number": 5.93, "oxygen_bond_angstrom": 2.373, "share_of_its_oxygens_on_Si": 0.3, "share_of_its_oxygens_on_Hf": 0.65}}, "Si_O_Si_bridges": 44, "oxygens_on_one_Si": 8, "O_O_bonds": 0}, "structure_from_the_learned_potentials": {"cell_angstrom": [10.5, 10.5, 29.0], "elements": "O Si Si O O O Si O O O O Si O Si Si O Si Si O O O Si Si O O O O O O O O O Si O O O Si Si O O O Si O O O O Si O Si O Si O O O O Si O O Si Si O O Si Si O O Si O Si O O O Hf O O Hf O O Hf O O O Hf Hf Hf O O Hf O O Hf O O Hf O O O Hf O O O O O O Hf Hf O O O O O O O O O O O Hf Hf O O O O O O Hf Hf O O Hf O O Hf Hf Hf O O O O Hf O Hf Hf Hf O Al O O O O O Eu Eu Eu Al Eu O O O Al O Al O O", "tags": "11011110011110101111101110110111100101000000001100000110011111001001000012212211222112212211122211111112211121121222122111212212221122222111122111111111111111111111", "positions_angstrom": [[3.35, 3.028, 11.653], [1.688, 7.961, 9.454], [0.545, 3.571, 8.953], [8.511, 3.183, 12.139], [0.008, 4.649, 10.042], [5.843, 3.288, 12.309], [4.722, 2.162, 11.895], [4.433, 6.752, 5.366], [5.133, 9.379, 5.862], [9.318, 9.564, 10.98], [4.848, 5.471, 9.579], [10.049, 6.119, 10.576], [9.582, 1.539, 10.323], [8.955, 9.348, 7.003], [4.99, 8.653, 11.99], [5.259, 4.156, 5.422], [9.898, 9.751, 12.515], [9.53, 9.199, 15.41], [0.96, 9.322, 12.537], [5.092, 1.323, 10.558], [7.38, 5.346, 12.791], [8.358, 6.497, 8.256], [2.288, 9.765, 11.751], [2.142, 0.826, 11.479], [4.642, 1.417, 13.351], [4.256, 7.725, 7.803], [8.657, 6.464, 9.828], [9.959, 6.109, 12.15], [6.817, 6.023, 8.18], [6.053, 8.962, 13.184], [9.307, 8.924, 13.781], [7.581, 6.098, 15.764], [5.764, 0.107, 9.658], [9.848, 2.943, 7.979], [9.446, 10.3, 8.217], [3.642, 9.458, 12.532], [4.066, 5.213, 5.8], [1.935, 2.374, 11.214], [5.896, 3.523, 7.832], [5.955, 1.586, 5.907], [10.474, 4.151, 5.689], [6.244, 3.152, 6.286], [1.408, 8.662, 8.04], [2.59, 8.597, 5.799], [10.284, 9.016, 6.077], [8.441, 7.936, 7.576], [7.172, 4.067, 11.789], [1.598, 2.584, 9.647], [6.064, 0.06, 6.52], [7.864, 3.404, 6.1], [1.165, 8.214, 6.506], [2.559, 4.74, 5.352], [1.379, 4.453, 7.856], [7.362, 0.296, 9.731], [2.422, 9.078, 10.31], [1.242, 4.994, 6.304], [0.971, 6.608, 6.335], [2.538, 6.599, 9.393], [9.688, 2.116, 11.853], [8.957, 0.126, 9.765], [5.372, 9.246, 10.478], [7.014, 4.197, 10.179], [9.262, 3.897, 6.764], [3.867, 6.323, 8.593], [4.697, 7.086, 12.125], [5.434, 0.229, 8.02], [4.122, 8.143, 6.205], [0.382, 7.428, 10.169], [6.134, 4.733, 8.894], [9.126, 5.378, 7.406], [7.634, 10.082, 6.363], [3.843, 5.244, 7.399], [3.764, 2.399, 18.207], [5.509, 7.608, 21.831], [5.508, 10.331, 21.637], [0.327, 2.397, 18.166], [9.009, 7.607, 21.829], [7.261, 5.121, 23.592], [0.115, 7.583, 18.263], [3.882, 3.714, 19.716], [9.011, 10.331, 21.638], [0.258, 2.681, 23.642], [9.009, 3.828, 23.219], [8.886, 4.943, 19.598], [7.119, 2.196, 17.834], [3.758, 5.122, 23.592], [9.007, 2.357, 21.829], [4.959, 2.697, 14.908], [3.758, 7.93, 23.644], [7.258, 2.68, 23.648], [9.12, 10.32, 19.522], [0.31, 1.034, 19.925], [5.564, 4.55, 14.973], [9.01, 9.078, 23.221], [0.26, 7.93, 23.644], [0.26, 10.372, 23.595], [0.322, 9.005, 19.763], [2.057, 5.033, 19.527], [7.96, 9.488, 15.902], [9.139, 5.96, 17.858], [7.244, 6.135, 20.061], [1.724, 6.177, 17.842], [0.251, 6.282, 19.983], [0.258, 5.122, 23.592], [2.01, 3.828, 23.219], [7.441, 7.782, 17.07], [2.088, 3.596, 18.051], [5.39, 1.092, 18.109], [7.259, 10.37, 23.595], [3.78, 6.194, 19.893], [9.958, 5.227, 14.8], [9.011, 5.081, 21.635], [8.728, 8.629, 18.523], [2.01, 10.33, 21.638], [5.51, 5.082, 21.636], [5.51, 2.357, 21.832], [3.685, 8.998, 19.349], [5.51, 3.828, 23.219], [7.258, 6.493, 22.119], [1.689, 8.84, 17.655], [7.264, 0.654, 19.91], [7.76, 3.762, 16.682], [2.01, 2.356, 21.83], [1.946, 0.955, 17.761], [3.759, 2.681, 23.645], [3.759, 1.241, 22.12], [5.518, 5.014, 19.47], [7.26, 7.929, 23.646], [2.008, 5.081, 21.636], [2.009, 9.077, 23.22], [0.065, 3.741, 19.596], [5.704, 7.987, 15.822], [0.258, 6.492, 22.118], [5.51, 9.078, 23.221], [0.258, 1.242, 22.119], [2.009, 7.608, 21.828], [3.759, 10.372, 23.596], [3.56, 9.786, 15.963], [10.4, 3.706, 16.755], [2.019, 10.086, 19.475], [3.62, 1.027, 19.925], [7.258, 1.242, 22.121], [3.758, 6.493, 22.118], [5.36, 10.143, 19.496], [7.353, 3.595, 19.361], [9.006, 5.626, 13.451], [6.064, 8.819, 18.228], [6.286, 1.599, 15.795], [5.847, 6.134, 17.749], [3.351, 2.831, 15.998], [0.629, 2.848, 12.064], [1.919, 4.806, 16.095], [3.931, 7.763, 17.262], [5.317, 6.592, 14.134], [1.898, 10.128, 16.432], [5.688, 9.994, 15.041], [0.297, 10.212, 15.654], [5.399, 3.638, 17.646], [9.616, 0.836, 12.843], [6.366, 4.899, 16.528], [9.815, 7.854, 16.292], [9.089, 4.922, 16.308], [3.44, 6.291, 15.559], [9.011, 1.325, 18.014]]}, "structure_after_r2SCAN": {"cell_angstrom": [10.5, 10.5, 29.0], "elements": "O Si Si O O O Si O O O O Si O Si Si O Si Si O O O Si Si O O O O O O O O O Si O O O Si Si O O O Si O O O O Si O Si O Si O O O O Si O O Si Si O O Si Si O O Si O Si O O O Hf O O Hf O O Hf O O O Hf Hf Hf O O Hf O O Hf O O Hf O O O Hf O O O O O O Hf Hf O O O O O O O O O O O Hf Hf O O O O O O Hf Hf O O Hf O O Hf Hf Hf O O O O Hf O Hf Hf Hf O Al O O O O O Eu Eu Eu Al Eu O O O Al O Al O O", "tags": "11011110011110101111101110110111100101000000001100000110011111001001000012212211222112212211122211111112211121121222122111212212221122222111122111111111111111111111", "positions_angstrom": [[3.3, 3.043, 11.624], [1.645, 7.928, 9.465], [0.545, 3.571, 8.953], [8.464, 3.128, 12.151], [0.002, 4.629, 10.082], [5.817, 3.22, 12.078], [4.669, 2.141, 11.762], [4.433, 6.752, 5.366], [5.133, 9.379, 5.862], [9.398, 9.537, 10.87], [4.844, 5.446, 9.577], [9.99, 6.087, 10.659], [9.554, 1.547, 10.32], [8.955, 9.348, 7.003], [4.883, 8.504, 11.719], [5.259, 4.156, 5.422], [9.878, 9.693, 12.423], [9.269, 8.976, 15.147], [0.958, 9.333, 12.594], [4.995, 1.29, 10.437], [7.209, 5.322, 12.631], [8.358, 6.497, 8.256], [2.283, 9.739, 11.772], [2.171, 0.804, 11.507], [4.597, 1.32, 13.171], [4.256, 7.725, 7.803], [8.669, 6.488, 9.816], [9.704, 6.091, 12.212], [6.817, 6.023, 8.18], [6.035, 8.569, 12.853], [9.14, 8.756, 13.518], [7.549, 5.78, 15.216], [5.747, 0.099, 9.61], [9.848, 2.943, 7.979], [9.446, 10.3, 8.217], [3.68, 9.402, 12.503], [4.066, 5.213, 5.8], [1.895, 2.339, 11.216], [5.896, 3.523, 7.832], [5.955, 1.586, 5.907], [10.474, 4.151, 5.689], [6.244, 3.152, 6.286], [1.408, 8.662, 8.04], [2.59, 8.597, 5.799], [10.284, 9.016, 6.077], [8.441, 7.936, 7.576], [7.167, 4.008, 11.687], [1.556, 2.543, 9.654], [6.064, 0.06, 6.52], [7.864, 3.404, 6.1], [1.165, 8.214, 6.506], [2.559, 4.74, 5.352], [1.379, 4.453, 7.856], [7.344, 0.26, 9.775], [2.366, 9.057, 10.331], [1.242, 4.994, 6.304], [0.971, 6.608, 6.335], [2.505, 6.58, 9.332], [9.644, 2.077, 11.866], [8.95, 0.138, 9.739], [5.286, 9.207, 10.302], [7.102, 4.164, 10.08], [9.262, 3.897, 6.764], [3.867, 6.323, 8.593], [4.342, 7.011, 11.699], [5.434, 0.229, 8.02], [4.122, 8.143, 6.205], [0.417, 7.355, 10.289], [6.134, 4.733, 8.894], [9.126, 5.378, 7.406], [7.634, 10.082, 6.363], [3.843, 5.244, 7.399], [3.478, 2.037, 17.805], [5.239, 7.228, 21.372], [5.237, 9.951, 21.179], [0.078, 1.965, 17.757], [8.738, 7.228, 21.371], [6.99, 4.742, 23.134], [-0.133, 7.209, 17.85], [3.687, 3.372, 19.252], [8.741, 9.951, 21.179], [-0.012, 2.301, 23.184], [8.738, 3.449, 22.76], [8.599, 4.557, 19.166], [6.873, 1.792, 17.431], [3.487, 4.742, 23.134], [8.736, 1.977, 21.371], [4.801, 2.425, 14.824], [3.487, 7.55, 23.186], [6.988, 2.3, 23.189], [8.85, 9.93, 19.095], [0.045, 0.633, 19.503], [5.389, 4.244, 14.6], [8.74, 8.698, 22.762], [-0.011, 7.55, 23.185], [-0.011, 9.993, 23.136], [0.051, 8.631, 19.324], [1.81, 4.695, 19.069], [7.693, 9.195, 15.606], [8.945, 5.566, 17.446], [6.977, 5.781, 19.626], [1.45, 5.811, 17.398], [0.004, 5.894, 19.549], [-0.013, 4.743, 23.134], [1.739, 3.448, 22.76], [7.185, 7.453, 16.678], [1.789, 3.209, 17.706], [5.105, 0.747, 17.7], [6.988, 9.991, 23.136], [3.526, 5.838, 19.401], [9.95, 5.001, 14.61], [8.74, 4.702, 21.176], [8.439, 8.217, 18.161], [1.739, 9.951, 21.179], [5.239, 4.702, 21.178], [5.239, 1.977, 21.373], [3.43, 8.654, 18.958], [5.239, 3.449, 22.761], [6.988, 6.113, 21.66], [1.437, 8.472, 17.256], [6.991, 0.294, 19.462], [7.581, 3.438, 16.345], [1.739, 1.976, 21.371], [1.726, 0.581, 17.398], [3.488, 2.301, 23.187], [3.488, 0.862, 21.662], [5.294, 4.651, 19.014], [6.989, 7.55, 23.188], [1.737, 4.702, 21.177], [1.739, 8.698, 22.761], [-0.311, 3.327, 19.122], [5.494, 7.612, 15.406], [-0.013, 6.112, 21.66], [5.239, 8.698, 22.762], [-0.013, 0.862, 21.661], [1.738, 7.228, 21.369], [3.488, 9.992, 23.137], [3.291, 9.43, 15.595], [10.158, 3.152, 16.287], [1.76, 9.704, 19.07], [3.348, 0.67, 19.511], [6.987, 0.862, 21.662], [3.488, 6.113, 21.66], [5.087, 9.791, 19.062], [7.018, 3.26, 18.941], [8.707, 5.715, 13.582], [5.807, 8.473, 17.807], [6.207, 1.24, 15.497], [5.765, 5.766, 17.299], [3.058, 2.399, 15.665], [0.606, 2.778, 12.112], [1.593, 4.442, 15.544], [3.652, 7.369, 16.842], [5.065, 6.271, 13.639], [1.648, 9.795, 16.076], [5.411, 9.701, 14.642], [0.011, 9.992, 15.439], [5.156, 3.245, 17.09], [9.554, 0.76, 12.808], [6.262, 4.591, 16.075], [9.562, 7.577, 15.934], [8.984, 4.466, 15.979], [3.194, 5.922, 15.102], [8.746, 0.927, 17.617]]}, "run_times": ["melt and quench of 2 cells with the learned potential PET-MAD, 64 runs (164 atoms): 2,429 to 6,359 s each on 4 vCPUs (AMD EPYC, Intel Xeon).", "r²SCAN relaxation in VASP, 128 runs (164 atoms): 1,006 to 4,947 s each on 16 vCPUs (AMD EPYC, Intel Xeon).", "HSE06 single point in VASP, 4 runs (164 atoms): 1,212 to 1,855 s each on 16 vCPUs (AMD EPYC)."]}